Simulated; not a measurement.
{"formula": "Pd2AgAl3", "space_group": "P4/mmm", "property": "electric field gradients and quadrupole couplings", "method": {"name": "r²SCAN", "program": "our DFT code", "known_error": "In our tests on 74 crystals, 83 quadrupole couplings of various elements lay typically 10% from the measured ones, and within 25% four times in five, though small ones can be far off."}, "notes": ["The gradients are for atoms at rest. Vzz is the tensor's principal value of largest size. A coupling is the size of eQVzz/h, for the isotope's tabulated quadrupole moment Q (Stone, IAEA, INDC(NDS)-0833, 2021). A site's number counts its element's sites in the structure's order.", "The gradient at Pd is what is left of large parts that cancel. In our repeats of gradients over 0.3 × 10²¹ V/m² that passed our other checks, our DFT code's and VASP's sizes differed by over a quarter at 3 of 36 sites of Pd and 12 of 55 of Pt."], "caution": "Some of these results are doubtful; see the notes after them.", "structure": {"cell": {"a": 3.082, "c": 9.356}, "sites": [["Pd", "2g", 0, 0, 0.3368], ["Ag", "1a", 0, 0, 0], ["Al", "1d", 0.5, 0.5, 0.5], ["Al", "2h", 0.5, 0.5, 0.1825]], "relaxed_in": "r²SCAN", "starting_structure": "a calculated one from the Alexandria database"}, "values": {"sites": {"Pd": {"Vzz_1e21_V_per_m2": 0.71, "asymmetry": 0.0, "isotope": "105Pd", "quadrupole_coupling_size_MHz": 11.3, "highest_NQR_line_MHz": 3.4}, "Ag": {"Vzz_1e21_V_per_m2": -0.22, "asymmetry": 0.0}, "Al1": {"Vzz_1e21_V_per_m2": 0.14, "asymmetry": 0.0, "Vzz_axis": "along c (towards a neighbouring Al)", "isotope": "27Al", "quadrupole_coupling_size_MHz": 0.505, "highest_NQR_line_MHz": 0.151}, "Al2": {"Vzz_1e21_V_per_m2": 0.23, "asymmetry": 0.0, "Vzz_axis": "along c", "isotope": "27Al", "quadrupole_coupling_size_MHz": 0.813, "highest_NQR_line_MHz": 0.244}}}, "ground_state": {"method": "r²SCAN", "program": "our DFT code", "energy_above_hull_meV_per_atom": 62, "magnetic_order": "none"}, "notes_on_the_results": {"notes": ["At Al1, a coarser mesh of k-points changes the gradient by 12%.", "By Löwdin's projections, Al1's p orbital along the axis of Vzz holds 0.75 electrons, and the two across it 0.77 each on average; Al2's p orbital along the axis of Vzz holds 0.82 electrons, and the two across it 0.80 each on average. These counts move charge from anions to cations, so they compare only between sites with like neighbours, and to about 0.03 electron. In our tests an imbalance of under 0.2 electron followed the gradient poorly.", "At Pd and Ag, a coarser mesh of k-points may change the gradient by up to a quarter, or by 0.04 × 10²¹ V/m² where it is small."]}, "run_times": {"this_property": ["Our DFT code, r²SCAN single point with electric field gradients (6 atoms, 4,332 k-points): 7 s on 16 vCPUs (AMD EPYC).", "Our DFT code, r²SCAN single point with electric field gradients (6 atoms, 2,250 k-points): 15 s on 4 vCPUs (AMD EPYC).", "Our DFT code, r²SCAN single point (6 atoms, 972 k-points): 11 s on 4 vCPUs (AMD EPYC).", "Together these used 3.6 vCPU-minutes."]}}